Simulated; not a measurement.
{"formula": "CH3N5", "space_group": "P2_12_12_1", "property": "band gap", "method": {"name": "HSE06, without phonons or spin–orbit coupling, but for the values that name the coupling", "program": "dft", "known_error": "In our tests on crystals of molecules or rare-gas atoms, HSE06's gap was 2 to 4.6 eV narrower than our G₀W₀'s and 3.8 narrower than one measured band gap, though 0.3 above one edge of absorption."}, "notes": ["HSE06's band edges were sought on its k-mesh, at points where the ground state's bands lie at or near their edges, and where its own levels pointed to a narrower gap. So a place that symmetry doesn't fix is usually taken from those bands, and is only rough.", "Coordinates of k are in the reciprocal axes of the conventional cell."], "structure": {"cell": {"a": 3.487, "b": 5.07, "c": 17.748}, "sites": [["C", "4a", 0.1067, 0.1084, 0.3973], ["H", "4a", 0.155, 0.5021, 0.0052], ["H", "4a", -0.0504, 0.7407, 0.4339], ["H", "4a", 0.19, 0.1241, 0.8044], ["N", "4a", -0.0247, 0.9343, 0.4473], ["N", "4a", 0.1412, 0.7173, 0.7958], ["N", "4a", 0.2224, 0.5328, 0.8424], ["N", "4a", 0.2463, 0.9459, 0.829], ["N", "4a", 0.1216, 0.3703, 0.4066]], "relaxed_in": "r²SCAN+rVV10", "starting_structure": "a measured one from the Crystallography Open Database"}, "values": {"band_gap_eV": 4.94, "gap_type": "indirect", "valence_top_at": "near k = (0.2, 0, 0)", "conduction_bottom_at": "zone-boundary point k = (0.5, 0, 0)", "least_direct_gap_eV": 5.0, "least_direct_gap_at": "zone-boundary point k = (0.5, 0, 0)", "band_gap_with_spin_orbit_eV": 4.94}, "ground_state": {"method": "r²SCAN+rVV10", "program": "dft", "energy_above_hull_meV_per_atom": 214, "band_gap_eV": 3.87, "magnetic_order": "none"}, "notes_on_the_results": {"notes": ["Spin–orbit coupling doesn't change the gap in r²SCAN on this structure, and so is taken not to change HSE06's.", "The remaining notes are on the crystal's structure and ground state.", "Its volume ends 7% smaller than in the measured structure from which it began. The calculation leaves out thermal and zero-point expansion."]}, "run_times": {"this_property": ["HSE06 single point with band energies (36 atoms, 18 k-points, bands at 7 k-points): 21 s on 16 vCPUs (AMD EPYC).", "r²SCAN single point (36 atoms, 30 k-points): 31 s on 4 vCPUs (Intel Xeon).", "r²SCAN single point (36 atoms, 144 k-points): 18 s on 16 vCPUs (Intel Xeon).", "r²SCAN single point with band energies, 2 runs (36 atoms, 30 k-points): 6 s (bands at 19 k-points) and 8 s (bands at 56 k-points) on 16 vCPUs (AMD EPYC).", "r²SCAN+SOC single point with band energies (36 atoms, 30 k-points, with a search for the band edges over many further k-points): 56 s on 16 vCPUs (AMD EPYC).", "Together these used 31 vCPU-minutes.", "Of these, the runs added for a study of the band edges with spin–orbit coupling (methods run: r²SCAN, r²SCAN+SOC) used 26 vCPU-minutes.", "A calculation may also rest on runs that weren't added for it."]}}